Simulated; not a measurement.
{"formula": "MgCrSn4", "space_group": "I4/mcm", "property": "relaxed structure and formation energy", "method": {"name": "r²SCAN", "program": "dft", "known_error": "On magnetic metals in our tests, it missed measured formation enthalpies by 0.08 eV per atom and volumes by 2% on average. Its competing phases and elements may have used any of our builds. Put on one zero, their energies agreed within 0.13 meV per atom in nine of ten, but about one magnetic run in fifty ended in another state."}, "notes": ["A learned potential took the relaxation's first steps, and DFT finished it. No distortion of lower symmetry was looked for, except any that an order of spins or orbitals brings, so the crystal may be unstable against one.", "The values with spin–orbit coupling rest on a further run, with no atom moved and the spins started along c. All the others leave it out.", "The hull is built from a list of measured and predicted phases of these elements, in the same method. Most of those were relaxed by a learned potential and then loosely by DFT, which in a few left the potential's cell as it was.", "In our tests the cohesive energies of 22 transition metals missed by 0.4 eV per atom on average, and a compound carries its elements' errors in proportion.", "The states at the Fermi level are averaged over about 0.1 eV.", "Our list of phases has no other structure of this formula, so none was compared.", "r²SCAN puts the magnetic metals Cr, Fe and Co too low in energy beside many of their compounds, so one that has been made can seem unstable, most of all where that element is among its competing phases. In our tests, the formation energies of CoSb, Co₂P, Zr₂Co, HfCo₂, FeGe, FeSi and Cr₃Si lay about 0.1 to 0.2 eV per atom above measured ones, but those of Pt's alloys with Cr or Fe (CrPt₃, FePt, FePt₃ and Fe₃Pt) lay about as far below. r²SCAN puts grey tin, the reference for Sn, about 0.1 eV per atom too far below white tin, the metal (against the real difference in Mehl et al., arXiv:2010.07168). So a metal's formation energy can be about 0.1 eV too high for each Sn atom, as our fit to measured intermetallics also finds, with a wide scatter. That changes its energy above the hull only where elemental Sn is a competing phase.", "r²SCAN can give a metal moments that are too large, or that the real one lacks, and can choose the wrong order."], "values": {"formation_energy_eV_per_atom": 0.043, "energy_above_hull_meV_per_atom": 108, "cohesive_energy_eV_per_atom": 3.0, "band_gap_eV": 0.0, "states_at_fermi_level_per_eV_per_atom": 0.51, "unenhanced_sommerfeld_coefficient_mJ_per_K2_per_mol_of_atoms": 1.2, "density_g_per_cm3": 6.56, "volume_Å3_per_atom": 23.23, "magnetic_order": "antiferromagnetic", "kind_of_order_is_decided_in_this_method": true, "net_moment_μB_per_formula_unit": 0.0, "formation_energy_with_spin_orbit_eV_per_atom": 0.045, "band_gap_with_spin_orbit_eV": 0.0, "states_at_fermi_level_with_spin_orbit_per_eV_per_atom": 0.5, "dimensions_of_bonding": 3, "is_polar": false, "nearest_neighbours_Å": {"Cr–Sn": 2.93, "Mg–Cr": 2.93}, "neighbours": {"Mg": "2 Cr at 2.93 Å and 8 Sn at 3.06 Å", "Cr": "8 Sn at 2.93 Å and 2 Mg at 2.93 Å", "Sn": "2 Cr at 2.93 Å, 5 Sn at 3.05 to 3.43 Å and 2 Mg at 3.06 Å"}, "lowest_mixture_of_other_formulas": [{"formula": "Sn", "share_of_atoms": 0.583}, {"formula": "Mg2Sn", "space_group": "Fm-3m", "share_of_atoms": 0.25, "formation_energy_eV_per_atom": -0.26, "structure_is_from": "the Materials Project"}, {"formula": "Cr", "share_of_atoms": 0.167}], "energy_above_that_mixture_meV_per_atom": 108}, "structure": {"cell": {"a": 6.898, "c": 11.718}, "sites": [["Mg", "4c", 0, 0, 0], ["Cr", "4a", 0, 0, 0.25], ["Sn", "16l", 0.1561, 0.6561, 0.1361]], "relaxed_in": "r²SCAN", "before_relaxation": {"source": "a calculated one from the Alexandria database", "space_group": "I4/mcm", "cell": {"a": 6.851, "c": 11.601}, "sites": [["Mg", "4c", 0, 0, 0], ["Cr", "4a", 0, 0, 0.25], ["Sn", "16l", 0.1563, 0.6563, 0.1403]]}}, "notes_on_the_results": {"notes": ["The formation energy is relative to hcp Mg, antiferromagnetic bcc Cr and grey Sn."]}, "run_times": {"relaxation_and_ground_state": ["The learned potential PET-OMat, first guess at the structure, which DFT may not use (12 atoms): 13 s on 4 vCPUs (AMD EPYC).", "r²SCAN single point, 4 runs (12 atoms, spin-polarised): from 10 s (128 k-points, light settings) to 28 s (5×5×5 k-mesh, light settings) on 4 vCPUs, summing to 74 s.", "r²SCAN single point, 7 runs (spin-polarised): from 9 s (12 atoms, 7×7×7 k-mesh) to 37 s (24 atoms, 64 k-points, light settings) on 16 vCPUs, summing to 2.0 min.", "r²SCAN relaxation, 3 runs (spin-polarised): from 20 s (12 atoms, 144 k-points, 6 steps) to 48 s (24 atoms, 64 k-points, 6 steps) on 16 vCPUs (Intel Xeon), summing to 95 s.", "r²SCAN single point with band energies (24 atoms, 150 k-points, bands at 63 k-points, spin-polarised): 88 s on 16 vCPUs (Intel Xeon).", "r²SCAN single point with density of states (24 atoms, 75 k-points, 600-point k-mesh for the density of states, spin-polarised): 64 s on 16 vCPUs (Intel Xeon).", "r²SCAN+SOC single point with density of states (24 atoms, 75 k-points, 600-point k-mesh for the density of states): 86 s on 16 vCPUs (AMD EPYC).", "Together these used 2.1 vCPU-hours."]}}